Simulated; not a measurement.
{"formula": "Si3N4", "space_group": "P31c", "property": "a dopant's or impurity's charge states, levels and formation energy", "of": {"defect": "interstitial P"}, "series": ["Guests between the atoms in Si3N4 (P31c)", "P between the atoms in different crystals"], "results": {"r²SCAN": {"method": {"name": "r²SCAN supercell at one k-point, searched from several starting structures in PBEsol, corrected for its size, and set against HSE06's band edges, with the energies of the states that are stable or nearly so from a larger supercell of 168 atoms", "program": "VASP 6.6.1 for the supercells and the alignment of the band edges, and our DFT code for the host's permittivities, gap in HSE06 and competing phases, with our own scripts for the search, the relaxations and the size correction", "known_error": "As it's run here, against 10 measured levels of interstitials (all in Si or Ge), this method was 0.08 eV off on average, or 7% of the gap (18% at worst), where guessing mid-gap is 27% off. Any that it didn't find in the gap (2) count as at its edge. That passed our mark. The tests of the method as it's run here weren't blind: the calculation, and our rules for which values count, were refined after results on those cases had been seen, though nothing was fitted to them. Formation energies were checked only for 8 interstitial 3d metals in Si, and were 0.43 eV (16%) from measured ones on average, and mostly too low.", "formation_energies": "They are VASP's, all shifted by under 0.01 eV, which is our DFT code's difference from it on single points at a charge of 0, each with its own elements. That is because VASP's PAW files here are lighter."}, "values": {"host_band_gap_in_HSE06_eV": 6.13, "stable_charges": [3, 2, 1, 0, -1, -3], "further_charges_may_be_stable": true, "transition_levels": [{"charges": "+3/+2", "above_valence_band_eV": 0.67, "below_conduction_band_eV": 5.46}, {"charges": "+2/+1", "above_valence_band_eV": 2.0, "below_conduction_band_eV": 4.13}, {"charges": "+1/0", "above_valence_band_eV": 2.54, "below_conduction_band_eV": 3.59}, {"charges": "0/-1", "above_valence_band_eV": 3.52, "below_conduction_band_eV": 2.61}, {"charges": "-1/-3", "above_valence_band_eV": 4.93, "below_conduction_band_eV": 1.2}], "formation_energy_with_fermi_level_at_valence_band_top_eV": {"+3": 0.14, "+2": 0.81, "+1": 2.81, "0": 5.35, "-1": 8.87, "-2": 13.81, "-3": 18.74, "-4": 25.42, "-5": 31.73}, "formation_energy_with_fermi_level_in_mid_gap_eV": 5.35, "growth_for_these_energies": {"favours_the_defect": "most", "chemical_potentials_from_elements_at_0_K_eV": {"P": 0.0}, "in_equilibrium_with": ["elemental P"]}, "unpaired_electrons": {"+3": 0, "+2": 1, "+1": 0, "0": 1, "-1": 0, "-3": 0}, "capture_of_a_carrier": {"charge_before": -1, "captures": "hole", "zero_phonon_line_eV": 3.52, "relaxation_energy_eV": 1.15, "mean_phonon_energy_meV": 64, "huang_rhys_factor": 18.0, "classical_barrier_to_nonradiative_capture_eV": 1.22, "emission_peak_if_radiative_eV": 2.37, "emission_width_at_300_K_eV": 0.7}}, "bader_charges": {"method": "Bader's partition of r²SCAN's density in our DFT code, on VASP's structures and spins, in units of e. They are usually much smaller than formal charges.", "by_the_cell's_charge": {"+3": {"guest": 1.67, "nearest_neighbours": [{"element": "N", "count": 3, "mean_charge": -2.23, "in_the_perfect_crystal": -2.41}]}, "+2": {"guest": 1.08, "nearest_neighbours": [{"element": "N", "count": 2, "mean_charge": -2.24, "in_the_perfect_crystal": -2.41}]}, "+1": {"guest": 0.5, "nearest_neighbours": [{"element": "N", "count": 2, "mean_charge": -2.25, "in_the_perfect_crystal": -2.41}]}, "0": {"guest": -0.01, "nearest_neighbours": [{"element": "N", "count": 1, "mean_charge": -2.34, "in_the_perfect_crystal": -2.41}]}, "−1": {"guest": -0.49, "nearest_neighbours": [{"element": "N", "count": 1, "mean_charge": -2.34, "in_the_perfect_crystal": -2.41}]}, "−3": {"guest": -1.84, "nearest_neighbours": [{"element": "Si", "count": 3, "mean_charge": 3.05, "in_the_perfect_crystal": 3.21}, {"element": "N", "count": 1, "mean_charge": -2.37, "in_the_perfect_crystal": -2.41}]}}}, "second_code": {"method": "Our DFT code repeated the stable states in r²SCAN as single points on VASP's structures and spins, with its own PAW files and its own energies of the elements. It then searched each for a lower electronic state, with the spin free and the atoms held. The structures, the band edges, any change in a larger supercell and any hydrogen-like estimate are taken from the first calculation, so those aren't checked.", "levels_above_valence_band": {"(+3/+2)": {"VASP_eV": 0.67, "dft_eV": 0.74, "difference_as_percent_of_the_gap": 1.1}, "(+2/+1)": {"VASP_eV": 2.0, "dft_eV": 1.98, "difference_as_percent_of_the_gap": -0.3}, "(+1/0)": {"VASP_eV": 2.54, "dft_eV": 2.57, "difference_as_percent_of_the_gap": 0.5}, "(0/−1)": {"VASP_eV": 3.52, "dft_eV": 3.49, "difference_as_percent_of_the_gap": -0.5}, "(−1/−3)": {"VASP_eV": 4.93, "dft_eV": 4.91, "difference_as_percent_of_the_gap": -0.4}}, "formation_energy_from_the_elements_in_mid_gap": {"VASP_eV": 5.36, "dft_eV": 5.35, "difference_as_percent": -0.1}, "search_by_charge": {"+3": "It found no state more than 0.05 eV lower.", "+2": "It found no state more than 0.05 eV lower.", "+1": "It found no state more than 0.05 eV lower.", "0": "It found no state more than 0.05 eV lower.", "−1": "It found no state more than 0.05 eV lower.", "−3": "It found no state more than 0.05 eV lower."}}, "g0w0": {"method": "Our DFT code ran G₀W₀ from r²SCAN, without spin–orbit coupling, on the host's own cell, with a k-mesh of 3×2×2, and on the defect's closed shells, with the supercell's 84 sites and one k-point. A closed shell's quasiparticle gives the level with the atoms held, and our own code corrects that for the cell's size, taking its charge as a point. VASP's energy of the relaxation that follows is added where an electron leaves, and subtracted where one arrives. A level that takes several electrons at once is the mean of its steps. These levels weren't converged in the cell's size or checked against measurements, and a d or f level can depend strongly on the functional from which G₀W₀ starts.", "host's_gap_eV": 6.94, "levels": {"(+3/+2)": {"r²SCAN's_level_as_percent_of_HSE06's_gap": 11, "G₀W₀'s_level_above_its_valence_band_eV": 0.96, "as_percent_of_its_gap": 14, "steps": [{"from_charge": 3, "to_charge": 2, "G₀W₀'s_level_with_the_atoms_held_eV": 2.96, "r²SCAN's_relaxation_energy_eV": 1.97, "change_in_a_larger_supercell_eV": -0.04}]}, "(+2/+1)": {"r²SCAN's_level_as_percent_of_HSE06's_gap": 33, "G₀W₀'s_level_above_its_valence_band_eV": 2.11, "as_percent_of_its_gap": 30, "steps": [{"from_charge": 1, "to_charge": 2, "G₀W₀'s_level_with_the_atoms_held_eV": 1.2, "r²SCAN's_relaxation_energy_eV": 0.94, "change_in_a_larger_supercell_eV": -0.03}]}, "(+1/0)": {"r²SCAN's_level_as_percent_of_HSE06's_gap": 41, "G₀W₀'s_level_above_its_valence_band_eV": 2.9, "as_percent_of_its_gap": 42, "steps": [{"from_charge": 1, "to_charge": 0, "G₀W₀'s_level_with_the_atoms_held_eV": 4.72, "r²SCAN's_relaxation_energy_eV": 1.85, "change_in_a_larger_supercell_eV": 0.03}]}, "(0/−1)": {"r²SCAN's_level_as_percent_of_HSE06's_gap": 57, "G₀W₀'s_level_above_its_valence_band_eV": 3.73, "as_percent_of_its_gap": 54, "steps": [{"from_charge": -1, "to_charge": 0, "G₀W₀'s_level_with_the_atoms_held_eV": 2.51, "r²SCAN's_relaxation_energy_eV": 1.15, "change_in_a_larger_supercell_eV": 0.07}]}, "(−1/−3)": {"r²SCAN's_level_as_percent_of_HSE06's_gap": 80, "G₀W₀'s_level_above_its_valence_band_eV": 5.3, "as_percent_of_its_gap": 76, "steps": [{"from_charge": -1, "to_charge": -2, "G₀W₀'s_level_with_the_atoms_held_eV": 7.16, "r²SCAN's_relaxation_energy_eV": 1.77}, {"from_charge": -3, "to_charge": -2, "G₀W₀'s_level_with_the_atoms_held_eV": 4.18, "r²SCAN's_relaxation_energy_eV": 0.99, "change_in_a_larger_supercell_eV": 0.03}]}}}}, "HSE06": {"method": {"name": "HSE06 supercell at one k-point, with the atoms relaxed from where r²SCAN left them after a search in PBEsol, and corrected for its size, with r²SCAN's changes of energy in a larger supercell of 168 atoms", "program": "Our DFT code, after the semilocal runs in VASP 6.6.1, with our own scripts for the search, the relaxations and the size correction", "known_error": "As it's run here, against 9 measured levels of interstitials (all in Si or Ge), this method was 0.13 eV off on average, or 12% of the gap (28% at worst), where guessing mid-gap is 26% off. Any that it didn't find in the gap (2) count as at its edge. That missed our pass mark, since it lacked over a fifth of the levels. It gave no value for 1 more. The tests of the method as it's run here weren't blind: the calculation, and our rules for which values count, were refined after results on those cases had been seen, though nothing was fitted to them."}, "values": {"host_band_gap_eV": 6.13, "stable_charges": [3, 2, 1, 0, -1, -3], "further_charges_may_be_stable": true, "transition_levels": [{"charges": "+3/+2", "above_valence_band_eV": 0.77, "below_conduction_band_eV": 5.37}, {"charges": "+2/+1", "above_valence_band_eV": 1.82, "below_conduction_band_eV": 4.32}, {"charges": "+1/0", "above_valence_band_eV": 2.54, "below_conduction_band_eV": 3.59}, {"charges": "0/-1", "above_valence_band_eV": 3.36, "below_conduction_band_eV": 2.77}, {"charges": "-1/-3", "above_valence_band_eV": 4.85, "below_conduction_band_eV": 1.28}], "capture_of_a_carrier": {"charge_before": -1, "captures": "hole", "zero_phonon_line_eV": 3.36, "relaxation_energy_eV": 1.22, "mean_phonon_energy_meV": 66, "huang_rhys_factor": 18.5, "classical_barrier_to_nonradiative_capture_eV": 0.94, "emission_peak_if_radiative_eV": 2.14, "emission_width_at_300_K_eV": 0.72}}}, "DD-RSH-CAM": {"method": {"name": "DD-RSH-CAM supercell at one k-point, with the atoms relaxed from where r²SCAN left them after a search in PBEsol, and corrected for its size, with r²SCAN's changes of energy in a larger supercell of 168 atoms", "program": "Our DFT code, after the semilocal runs in VASP 6.6.1, with our own scripts for the search, the relaxations and the size correction", "known_error": "As it's run here, against 9 measured levels of interstitials (all in Si or Ge), this method was 0.23 eV off on average, or 20% of the gap (54% at worst), and mostly too high, where guessing mid-gap is 26% off. Any that it didn't find in the gap (2) count as at its edge. That missed our pass mark, since it lacked over a fifth of the levels. It gave no value for 1 more. The tests of the method as it's run here weren't blind: the calculation, and our rules for which values count, were refined after results on those cases had been seen, though nothing was fitted to them."}, "values": {"host_band_gap_eV": 7.26, "stable_charges": [3, 2, 1, 0, -1, -3, -5], "further_charges_may_be_stable": true, "transition_levels": [{"charges": "+3/+2", "above_valence_band_eV": 1.43, "below_conduction_band_eV": 5.83}, {"charges": "+2/+1", "above_valence_band_eV": 2.49, "below_conduction_band_eV": 4.77}, {"charges": "+1/0", "above_valence_band_eV": 3.14, "below_conduction_band_eV": 4.12}, {"charges": "0/-1", "above_valence_band_eV": 4.09, "below_conduction_band_eV": 3.17}, {"charges": "-1/-3", "above_valence_band_eV": 5.59, "below_conduction_band_eV": 1.67}, {"charges": "-3/-5", "above_valence_band_eV": 7.13, "below_conduction_band_eV": 0.13}], "capture_of_a_carrier": {"charge_before": -1, "captures": "hole", "zero_phonon_line_eV": 4.09, "relaxation_energy_eV": 1.21, "mean_phonon_energy_meV": 68, "huang_rhys_factor": 17.9, "classical_barrier_to_nonradiative_capture_eV": 1.7, "emission_peak_if_radiative_eV": 2.87, "emission_width_at_300_K_eV": 0.73}}}}, "agreement": "The functionals r²SCAN, HSE06 and DD-RSH-CAM agree that this defect can turn positive (a donor level) or negative (an acceptor level), but not on its charges: in r²SCAN and HSE06 it is stable at a charge of +3, +2, +1, 0, −1 and −3; in DD-RSH-CAM at +3, +2, +1, 0, −1, −3 and −5. A level counts here however deep it is, and needn't dope the crystal. Further charges may be stable in each. Of the levels that can be compared, (+3/+2) differs most: r²SCAN, HSE06 and DD-RSH-CAM put it 11%, 13% and 20% of the way up their gaps, and differ by 9% of the gap. These results aren't independent: the hybrids start from r²SCAN's structures and spins, or from each other's, and try no other charge, and r²SCAN takes HSE06's band edges.", "formation_energy_from_the_elements_in_mid_gap": {"about": "The guest comes from its element at 0 K, and any atom that it replaces returns to its own, so no compound limits their chemical potentials. The Fermi level is in the middle of HSE06's gap, and each method has its own lowest charge there. The elements have r²SCAN's structures and magnetic orders in each method, but for weak moments and moves worth under 0.05 eV, and any change that r²SCAN found in a larger supercell is added in each. Unless it's noted otherwise, the r²SCAN and rev-vdW-DF2 values are VASP's, shifted by our DFT code's difference from it on single points in r²SCAN. The HSE06 value comes from the same code and supercells as its levels, with no dispersion forces. The rev-vdW-DF2 value comes from single points in VASP on r²SCAN's structures and spins, at each charge within 0.5 eV of the lowest in r²SCAN. HSE06's and rev-vdW-DF2's formation energies haven't been checked against measurements.", "r²SCAN": {"program": "VASP, shifted towards our DFT code", "charge": 0, "energy_eV": 5.35}, "HSE06": {"program": "our DFT code", "charge": 0, "energy_eV": 5.29, "by_charge_with_fermi_level_at_valence_band_top_eV": {"+3": 0.16, "+2": 0.93, "+1": 2.74, "0": 5.29, "−1": 8.65, "−3": 18.35}}, "rev-vdW-DF2": {"program": "VASP, shifted towards our DFT code", "charge": 0, "energy_eV": 4.88}, "agreement": {"on_the_sign": "they agree", "spread_eV": 0.47, "spread_as_percent_of_the_mean_size": 9}}, "explaining_quantities": {"about": "These are for the first supercell, and the charges that came out stable, except those whose energy is only an estimate. Each functional relaxes from the last one's structure, and stops once it's predicted to gain under 8 meV more (16 in r²SCAN, after its first step), so distances may be a few hundredths of an Å off its own minimum, or still the last one's. One k-point can split bonds that should be equal, by as much as 6% for a soft centre in a narrow gap, and so a splitting of that size doesn't show a real distortion. A guest's move off its site may be false too. Orbitals are Kohn–Sham ones at the supercell's one k-point, which misses the band edges, and count from that functional's own valence-band top with no correction for the cell's charge, so they aren't transition levels. The nearest atoms needn't all be bonded.", "host_band_edges_on_r²SCAN's_structure_with_the_mean_potentials_aligned": {"r²SCAN": {"valence_band_top_eV": 0.0, "conduction_band_bottom_eV": 5.33}, "HSE06": {"valence_band_top_eV": -0.71, "conduction_band_bottom_eV": 5.42}}, "host_static_permittivity_in_r²SCAN_principal_values": [7.6, 7.8, 7.8], "r²SCAN": {"moments_and_shares": "within VASP's atomic spheres", "by_charge": {"+3": {"nearest_atoms_Å": {"N": [1.84, 1.88, 1.98, 2.53]}, "largest_move_of_a_host_atom_Å": 0.28, "the_cell's_moment_μB": 0, "highest_filled_orbital": {"eV": -0.23, "percent_on_the_guest": 0}, "lowest_empty_orbital": {"eV": 2.61, "percent_on_the_guest": 51}}, "+2": {"nearest_atoms_Å": {"N": [1.81, 2.02, 2.74], "Si": [2.7]}, "largest_move_of_a_host_atom_Å": 0.29, "the_cell's_moment_μB": 1, "moment_on_the_guest_μB": 0.39, "highest_filled_orbital": {"eV": 0.66, "percent_on_the_guest": 52}, "lowest_empty_orbital": {"eV": 2.37, "percent_on_the_guest": 61}}, "+1": {"nearest_atoms_Å": {"N": [1.86, 2.07], "Si": [2.52, 2.71]}, "largest_move_of_a_host_atom_Å": 0.27, "the_cell's_moment_μB": 0, "highest_filled_orbital": {"eV": 1.52, "percent_on_the_guest": 54}, "lowest_empty_orbital": {"eV": 3.47, "percent_on_the_guest": 52}}, "0": {"nearest_atoms_Å": {"N": [1.86, 2.75], "Si": [2.5, 2.78]}, "largest_move_of_a_host_atom_Å": 0.22, "the_cell's_moment_μB": 1, "moment_on_the_guest_μB": 0.38, "highest_filled_orbital": {"eV": 1.85, "percent_on_the_guest": 52}, "lowest_empty_orbital": {"eV": 3.3, "percent_on_the_guest": 61}}, "-1": {"nearest_atoms_Å": {"N": [1.9], "Si": [2.61, 2.62, 2.63]}, "largest_move_of_a_host_atom_Å": 0.24, "the_cell's_moment_μB": 0, "highest_filled_orbital": {"eV": 1.84, "percent_on_the_guest": 49}, "lowest_empty_orbital": {"eV": 5.07, "percent_on_the_guest": 36}}, "-3": {"nearest_atoms_Å": {"Si": [2.17, 2.25, 2.43], "N": [2.65, 2.66]}, "largest_move_of_a_host_atom_Å": 0.74, "the_cell's_moment_μB": 0, "highest_filled_orbital": {"eV": 2.56, "percent_on_the_guest": 53}, "lowest_empty_orbital": {"eV": 5.04, "percent_on_the_guest": 7}}}}, "HSE06": {"moments_and_shares": "Hirshfeld's and Voronoi's, in our DFT code", "by_charge": {"+3": {"nearest_atoms_Å": {"N": [1.81, 1.84, 1.92, 2.54]}, "largest_move_of_a_host_atom_Å": 0.31, "the_cell's_moment_μB": 0, "highest_filled_orbital": {"eV": -0.23, "percent_on_the_guest": 0}, "lowest_empty_orbital": {"eV": 3.83, "percent_on_the_guest": 42}}, "+2": {"nearest_atoms_Å": {"N": [1.79, 2.0, 2.74], "Si": [2.69]}, "largest_move_of_a_host_atom_Å": 0.32, "the_cell's_moment_μB": 1, "moment_on_the_guest_μB": 0.56, "highest_filled_orbital": {"eV": 0.85, "percent_on_the_guest": 49}, "lowest_empty_orbital": {"eV": 3.13, "percent_on_the_guest": 54}}, "+1": {"nearest_atoms_Å": {"N": [1.85, 2.06], "Si": [2.54, 2.7]}, "largest_move_of_a_host_atom_Å": 0.29, "the_cell's_moment_μB": 0, "highest_filled_orbital": {"eV": 1.67, "percent_on_the_guest": 49}, "lowest_empty_orbital": {"eV": 4.5, "percent_on_the_guest": 41}}, "0": {"nearest_atoms_Å": {"N": [1.85, 2.76], "Si": [2.51, 2.77]}, "largest_move_of_a_host_atom_Å": 0.22, "the_cell's_moment_μB": 1, "moment_on_the_guest_μB": 0.58, "highest_filled_orbital": {"eV": 2.0, "percent_on_the_guest": 48}, "lowest_empty_orbital": {"eV": 4.04, "percent_on_the_guest": 53}}, "-1": {"nearest_atoms_Å": {"N": [1.89], "Si": [2.61, 2.62, 2.62]}, "largest_move_of_a_host_atom_Å": 0.25, "the_cell's_moment_μB": 0, "highest_filled_orbital": {"eV": 2.01, "percent_on_the_guest": 46}, "lowest_empty_orbital": {"eV": 6.01, "percent_on_the_guest": 32}}, "-3": {"nearest_atoms_Å": {"Si": [2.17, 2.25, 2.44], "N": [2.64, 2.65]}, "largest_move_of_a_host_atom_Å": 0.73, "the_cell's_moment_μB": 0, "highest_filled_orbital": {"eV": 2.81, "percent_on_the_guest": 51}, "lowest_empty_orbital": {"eV": 5.89, "percent_on_the_guest": 11}}}}, "DD-RSH-CAM": {"moments_and_shares": "Hirshfeld's and Voronoi's, in our DFT code", "by_charge": {"+3": {"nearest_atoms_Å": {"N": [1.8, 1.83, 1.89, 2.56]}, "largest_move_of_a_host_atom_Å": 0.32, "the_cell's_moment_μB": 0, "highest_filled_orbital": {"eV": -0.23, "percent_on_the_guest": 0}, "lowest_empty_orbital": {"eV": 5.03, "percent_on_the_guest": 41}}, "+2": {"nearest_atoms_Å": {"N": [1.77, 1.97, 2.72], "Si": [2.68]}, "largest_move_of_a_host_atom_Å": 0.33, "the_cell's_moment_μB": 1, "moment_on_the_guest_μB": 0.57, "highest_filled_orbital": {"eV": 0.97, "percent_on_the_guest": 50}, "lowest_empty_orbital": {"eV": 4.32, "percent_on_the_guest": 54}}, "+1": {"nearest_atoms_Å": {"N": [1.84, 2.05], "Si": [2.55, 2.7]}, "largest_move_of_a_host_atom_Å": 0.3, "the_cell's_moment_μB": 0, "highest_filled_orbital": {"eV": 1.89, "percent_on_the_guest": 50}, "lowest_empty_orbital": {"eV": 5.63, "percent_on_the_guest": 40}}, "0": {"nearest_atoms_Å": {"N": [1.84, 2.78], "Si": [2.52, 2.75]}, "largest_move_of_a_host_atom_Å": 0.21, "the_cell's_moment_μB": 1, "moment_on_the_guest_μB": 0.59, "highest_filled_orbital": {"eV": 2.25, "percent_on_the_guest": 49}, "lowest_empty_orbital": {"eV": 5.21, "percent_on_the_guest": 53}}, "-1": {"nearest_atoms_Å": {"N": [1.88], "Si": [2.63, 2.64, 2.64]}, "largest_move_of_a_host_atom_Å": 0.23, "the_cell's_moment_μB": 0, "highest_filled_orbital": {"eV": 2.29, "percent_on_the_guest": 47}, "lowest_empty_orbital": {"eV": 7.22, "percent_on_the_guest": 28}}, "-3": {"nearest_atoms_Å": {"Si": [2.17, 2.26, 2.45], "N": [2.63, 2.65]}, "largest_move_of_a_host_atom_Å": 0.73, "the_cell's_moment_μB": 0, "highest_filled_orbital": {"eV": 3.05, "percent_on_the_guest": 52}, "lowest_empty_orbital": {"eV": 7.02, "percent_on_the_guest": 11}}, "-5": {"nearest_atoms_Å": {"Si": [2.19, 2.31, 2.44], "N": [2.68, 2.71]}, "largest_move_of_a_host_atom_Å": 0.83, "the_cell's_moment_μB": 0, "highest_filled_orbital": {"eV": 3.07, "percent_on_the_guest": 31}, "lowest_empty_orbital": {"eV": 7.28, "percent_on_the_guest": 6}}}}}, "structure": {"host": {"relaxed_in": "r²SCAN", "relaxed_by": "our DFT code", "cell": {"a": 7.753, "c": 5.62}, "sites": [["Si", "6c", 0.082, 0.5124, 0], ["Si", "6c", 0.0863, 0.8328, 0.2922], ["N", "2a", 0, 0, 0.2929], ["N", "2b", "1/3", "2/3", 0.9444], ["N", "6c", 0.0034, 0.6852, 0.0387], ["N", "6c", 0.0456, 0.3902, 0.2727]], "starting_structure": "a calculated one from the Materials Project"}, "defect_in_r²SCAN": {"supercell_vectors_Å": [[3.876, -6.714, 5.62], [-7.753, 0.0, 5.62], [-3.876, -6.714, -5.62]], "the_16_nearest_atoms_from_the_guest_by_charge_Å": {"+3": [["N", 0.16, 0.67, 1.71], ["N", 1.23, -1.38, -0.37], ["N", -1.36, -1.24, 0.72], ["N", -1.07, -1.12, -2.0], ["Si", -2.31, -0.82, -0.82], ["Si", -1.31, -0.28, 2.24], ["N", -2.56, 0.87, -0.49], ["Si", 0.42, -2.03, -1.93], ["Si", 2.75, -0.35, -0.7], ["Si", 1.83, 0.07, 2.2], ["N", 2.86, 0.4, 0.87], ["N", 2.33, 0.72, -1.96], ["Si", 1.47, -2.6, 1.03], ["N", 1.37, -1.58, 2.39], ["Si", -0.08, 2.51, 2.1], ["N", 1.54, 3.02, -0.47]], "+2": [["N", 0.29, -0.08, 1.78], ["N", -2.0, 0.0, -0.28], ["Si", -1.91, -1.81, -0.59], ["N", -0.63, 2.49, 0.95], ["N", -0.65, 1.89, -1.89], ["Si", -1.07, -1.22, 2.3], ["Si", 0.18, 2.75, -0.6], ["N", -1.33, -2.3, 0.98], ["Si", 0.15, 1.7, 2.27], ["N", 1.82, 2.19, -0.38], ["N", -0.78, -2.03, -1.88], ["N", 1.64, -2.47, -0.37], ["Si", -2.15, 1.05, -1.8], ["Si", 1.99, -0.79, 2.22], ["N", 2.6, -0.17, -1.86], ["N", 3.08, -0.47, 0.93]], "+1": [["N", 0.27, -0.17, 1.83], ["N", -2.05, -0.08, -0.27], ["Si", 0.14, 2.47, -0.51], ["Si", -1.89, -1.87, -0.56], ["N", -0.72, 1.81, -1.91], ["N", -0.67, 2.47, 1.07], ["Si", 0.12, 1.6, 2.31], ["N", 1.86, 2.13, -0.37], ["Si", -1.08, -1.32, 2.31], ["N", -1.36, -2.41, 1.01], ["Si", -2.2, 0.94, -1.79], ["N", -0.83, -2.18, -1.89], ["Si", 1.95, -0.89, 2.24], ["N", 1.63, -2.62, -0.37], ["N", 2.58, -0.28, -1.84], ["N", 3.04, -0.58, 0.95]], "0": [["N", 0.02, -0.14, 1.85], ["Si", -0.17, 2.44, -0.53], ["N", -2.72, -0.05, -0.42], ["Si", -0.19, 1.61, 2.25], ["N", 1.59, 2.25, -0.45], ["N", -1.07, 1.81, -1.93], ["N", -1.01, 2.47, 1.03], ["Si", -1.38, -1.24, 2.23], ["Si", 1.66, -0.85, 2.23], ["Si", -2.25, -1.74, -0.61], ["Si", 2.54, -1.37, -0.61], ["N", 2.27, -0.22, -1.9], ["N", 1.33, -2.62, -0.43], ["N", 2.76, -0.56, 0.94], ["N", -1.68, -2.34, 0.95], ["N", -1.16, -2.1, -1.91]], "-1": [["N", 0.0, -0.01, 1.9], ["Si", -2.1, 1.45, -0.52], ["Si", 2.32, 1.1, -0.53], ["Si", -0.2, -2.57, -0.53], ["Si", -1.4, 1.06, 2.27], ["Si", 1.63, 0.68, 2.26], ["Si", -0.21, -1.76, 2.26], ["N", -2.85, -0.16, -0.43], ["N", 1.31, 2.55, -0.43], ["N", 1.57, -2.41, -0.43], ["N", -1.16, 1.95, -1.92], ["N", -1.71, 2.2, 1.03], ["N", -1.04, -2.6, 1.02], ["N", -1.11, -1.99, -1.92], ["N", 2.77, 0.38, 1.02], ["N", 2.28, 0.02, -1.92]], "-3": [["Si", 1.55, -1.07, -1.09], ["Si", -0.75, -2.13, 0.02], ["Si", 1.83, 1.6, -0.02], ["N", 2.04, 0.7, -1.53], ["N", 1.07, -2.44, 0.07], ["N", -0.57, 0.54, 2.66], ["N", -1.78, -1.63, -1.39], ["N", 2.25, 1.03, 1.65], ["N", 0.69, 2.97, 0.19], ["N", -1.64, -2.09, 1.58], ["Si", -0.79, -1.2, -2.76], ["Si", -0.81, -1.17, 2.78], ["N", -0.53, 0.49, -3.09], ["N", 0.84, -1.74, -2.6], ["Si", 1.07, 1.18, -2.83], ["Si", 1.02, 1.2, 2.85]]}}}, "notes": {"on all the methods": ["Charges from +3 to −5 were calculated, in a supercell of 84 atoms whose images lie 9.6 Å apart. There, at one mean-value k-point, away from Γ, VASP relaxed 153 defect structures with PBEsol, and then, with r²SCAN, the best at each charge that the defect held. A relaxation stops, often at its first step in the second functional, once it is predicted to gain under 4 meV more in the first or 8 meV in the second (16 after its first step), and that gain is counted. One that runs out of steps may have up to 50 meV left. The size correction (after Kumagai and Oba) uses a static permittivity of 7.6 to 7.8 by axis. Of the structures in PBEsol, 76 began from random places, at charges of +3, +2, +1, 0, −1, −2 and −3. Where PBEsol left other forms near the best there, the lowest few were relaxed in r²SCAN too. Last, 17 in PBEsol began from the best structure of a nearby charge. That stage found no clearly lower state that is counted.", "Only its likeliest places and some random ones were calculated, so a lower one may have been missed.", "A guest that takes a host atom's site, and leaves that atom between the others, can count as this defect too, but the search often misses such forms. The values aren't compared with those of the two as separate defects, which may cost less.", "Only the nearest neighbours are listed, so longer bonds may be left out.", "Every value leaves out spin–orbit coupling, which in r²SCAN hardly changes the host's gap.", "The host was relaxed with its symmetry kept. On a coarser k-mesh that both codes took, VASP's gap with the supercell's PAW files differs from our DFT code's in HSE06 by +0.006 eV (+0.1%), and in DD-RSH-CAM by +0.043 eV (+0.6%). The conduction-band bottom is set by our DFT code's gap, so depths below it from VASP's cells would change by as much against VASP's own.", "DD-RSH-CAM's share of exact exchange comes from the electronic permittivity in r²SCAN, and wasn't made self-consistent. Fitted to the screening in the random-phase approximation on r²SCAN's bands, its inverse range is 1.46 Å⁻¹.", "The search can still miss a lower structure. In 91 settled defects of a random sample, twelve further random starting structures at each charge that they held lowered the least energy at some Fermi level by over 0.1 eV in 11, in r²SCAN's first supercell. The median of those falls was 0.4 eV (17% of the gap), and the largest 1.9 eV. Counting unstable charges too, 27 of 424 states fell by over 0.1 eV. This record's values include no such further random structures.", "To scale any error here, 0.1 eV is 1.6% of this crystal's gap in HSE06. The tests and other runs of ours that the methods' notes cite mostly used earlier builds of the programs."], "on r²SCAN": ["Aligned by the mean electrostatic potential, HSE06's valence-band top lies 0.71 eV below r²SCAN's, and its conduction-band bottom 0.09 eV above r²SCAN's, whose gap is 5.33 eV with the supercell's settings. Unless it is said below, a deep level stays put while those edges move, so its depth changes by that edge's shift.", "With r²SCAN, VASP also relaxed the states that are stable or nearly so in a larger supercell, of 168 atoms whose images lie 13.4 Å apart, and corrected them likewise. That changed their energies by +0.05 eV at +3, +0.02 eV at +2, −0.01 eV at +1, +0.02 eV at 0, +0.08 eV at −1, +0.09 eV at −2 and +0.12 eV at −3. The results include those changes, while the structures and the relaxation that follows a capture are the first cell's. Any other charge takes the change of the nearest one that was repeated. Counting from the valence-band top, the first cell alone gave (+3/+2) at 0.71 eV; (+2/+1) at 2.03 eV; (+1/0) at 2.52 eV; (0/−1) at 3.45 eV; (−1/−3) at 4.92 eV.", "The level (−1/−3) takes more than one electron at once, but there the charge −2 lies 0.00 eV higher, so near that a negative U isn't shown.", "At a charge of −3, it has 3 Si at 2.17 to 2.43 Å and 1 N at 2.65 Å, and one N atom has moved 0.7 Å away from it. At a charge of −1, it has 1 N at 1.90 Å. At a charge of 0, with one unpaired electron and 66% of the atoms' spin on one P, it has 1 N at 1.86 Å. At a charge of +1, it has 2 N at 1.86 to 2.07 Å. At a charge of +2, with one unpaired electron and 63% of the atoms' spin on one P, it has 2 N at 1.81 to 2.02 Å.", "At a charge of −5 it or the atoms near it can rearrange, but the best such structure that was found misses being stable by 0.72 eV where it comes nearest: it has 4 Si at 2.23 to 2.55 Å and 1 N at 2.69 Å, and one Si atom has moved 0.7 Å off its site.", "At a charge of −1 the defect can capture a hole from the valence-band top, which frees 3.52 eV. The atoms then move, by 2.3 amu^½ Å in mass-weighted distance, and give 1.15 eV to phonons, so the emission peaks at 2.37 eV. Of that relaxation, 0.22 eV is the correction for the cell's size, mostly for the ions' polarisation beyond it. The motion and its forces are only those within the cell. By the forces that set off that motion, the phonons' mean energy is 64 meV, and so the Huang–Rhys factor is 18. That makes the band 0.64 eV wide at half its height in the cold, and 0.70 eV at 300 K. The two states' parabolas cross 1.2 eV up, which is the classical barrier to capture without light. Any error in HSE06's gap passes into these energies. Stiff modes rule the phonons' mean energy, so the Huang–Rhys factor is a lower bound. The hole is taken from its band's edge, though by this method it first traps itself in this crystal, by perhaps 0.29 eV, which would lower the zero-phonon line by as much. In our tests of an earlier version of this method in GaN, emission peaks were 0.15 to 0.9 eV too low, or 4 to 26% of its gap.", "The search stops at a charge of +3, though the defect may have more electrons to lose. So a level may be missing, and the formation energy too high where the Fermi level is low.", "The size correction reaches 3.8 eV in the first supercell, so the energy at a charge of +3, −4 and −5 is less sure. The level (+3/+2) lies inside r²SCAN's own valence band, and would leave the gap if it moved with that edge to HSE06's. Its structure at a charge of +3 isn't described here, and may differ by bonds that are broken or made. HSE06 often makes so wide a gap too narrow, by a few tenths of an eV or, in the widest, by over 2 eV, so levels may lie further from one edge or both than is given, and one just inside the true gap may be missed. The edges' error also passes into the formation energies of charged states, and of those with a shallow or localised carrier.", "The chemical potentials rest on energies at 0 K in r²SCAN, by our DFT code, of the elements, the host and any competing phases, each relaxed within its symmetry and searched for lower magnetic states in small cells. Those phases were picked from lists of known and predicted crystals by earlier calculations and learned potentials' estimates, so one may have been missed. Unmeasured cells that seem to be only the host with a little of the guest weren't counted."], "on HSE06": ["Our DFT code then relaxed the perfect cell and nine of the defect's structures in HSE06, on the same lattice. The perfect cell's atoms moved by up to 0.01 Å, which gained 0.01 eV, and the defect's structures were given the same moves beforehand. The valence-band top and the gap of 6.13 eV are HSE06's by our DFT code for the crystal's own cell, whose atoms were relaxed likewise, but on a k-mesh and with its symmetry kept. That hardly changed the gap.", "At each structure's end our DFT code searched for a lower electronic state, with the net spin free. The atoms were held in that search, so it can miss a state that is lower only once they have moved. For the states that count it found none more than 0.03 eV lower.", "With r²SCAN, VASP also relaxed the states that are stable or nearly so in a larger supercell, of 168 atoms whose images lie 13.4 Å apart, and corrected them likewise. That changed their energies by +0.05 eV at +3, +0.02 eV at +2, −0.01 eV at +1, +0.02 eV at 0, +0.08 eV at −1, +0.09 eV at −2 and +0.12 eV at −3. HSE06 wasn't run in that cell, and its energies at those charges are given the same changes. Any other charge takes the change of the nearest one that was repeated.", "As the Fermi level rises through the gap, the defect's charge goes from +3 to +2, then +1, then 0, then −1, then −3. (+3/+2) lies 0.77 eV above the valence-band top and 5.37 eV below the conduction-band bottom. (+2/+1) lies 1.82 eV above the valence-band top and 4.32 eV below the conduction-band bottom. (+1/0) lies 2.54 eV above the valence-band top and 3.59 eV below the conduction-band bottom. (0/−1) lies 3.36 eV above the valence-band top and 2.77 eV below the conduction-band bottom. (−1/−3) lies 4.85 eV above the valence-band top and 1.28 eV below the conduction-band bottom. It takes more than one electron at once (negative U), and there the charge −2 lies 0.10 eV higher.", "Counting from the valence-band top, the study from r²SCAN's energies, in the same gap, has (+3/+2) at 0.67 eV; (+2/+1) at 2.00 eV; (+1/0) at 2.54 eV; (0/−1) at 3.52 eV; (−1/−3) at 4.93 eV.", "At a charge of −3, it has 3 Si at 2.17 to 2.44 Å and 2 N at 2.64 Å, and one N atom has moved 0.7 Å away from it. At a charge of −1, it has 1 N at 1.89 Å. At a charge of 0, with one unpaired electron and 58% of the atoms' spin on one P, it has 1 N at 1.85 Å. At a charge of +1, it has 2 N at 1.85 to 2.06 Å. At a charge of +2, with one unpaired electron and 56% of the atoms' spin on one P, it has 2 N at 1.79 to 2.00 Å.", "At a charge of −5 it can rearrange, but the best such structure that was found misses being stable by 0.52 eV where it comes nearest: it has 3 Si at 2.20 to 2.42 Å and 1 N at 2.68 Å, and one Si atom has moved 0.8 Å off its site.", "The defect's own relaxation in HSE06 gained 0.04 eV at +3, 0.02 eV at +2, 0.02 eV at +1, 0.01 eV at 0, 0.01 eV at −1, 0.01 eV at −2, 0.01 eV at −3, 0.01 eV at −4 and 0.06 eV at −5.", "At a charge of −1 the defect can capture a hole from the valence-band top, which frees 3.36 eV. The atoms then move, by 2.4 amu^½ Å in mass-weighted distance, and give 1.22 eV to phonons, so the emission peaks at 2.14 eV. Of that relaxation, 0.23 eV is the correction for the cell's size, mostly for the ions' polarisation beyond it. The motion and its forces are only those within the cell. By the forces that set off that motion, the phonons' mean energy is 66 meV, and so the Huang–Rhys factor is 19. That makes the band 0.67 eV wide at half its height in the cold, and 0.72 eV at 300 K. The two states' parabolas cross 0.94 eV up, which is the classical barrier to capture without light. Any error in HSE06's gap passes into these energies. Stiff modes rule the phonons' mean energy, so the Huang–Rhys factor is a lower bound. This hybrid's light, as it's calculated here, wasn't checked against measurement.", "The search stops at a charge of +3, though the defect may have more electrons to lose. So a level may be missing where the Fermi level is low.", "HSE06 often makes so wide a gap too narrow, by a few tenths of an eV or, in the widest, by over 2 eV, so levels may lie further from one edge or both than is given, and one just inside the true gap may be missed."], "on DD-RSH-CAM": ["Our DFT code then relaxed the perfect cell and nine of the defect's structures in DD-RSH-CAM, on the same lattice. The perfect cell's atoms moved by up to 0.02 Å, which gained 0.04 eV, and the defect's structures were given the same moves beforehand. The valence-band top and the gap of 7.26 eV are DD-RSH-CAM's by our DFT code for the crystal's own cell, whose atoms were relaxed likewise, but on a k-mesh and with its symmetry kept. That widened the gap by 0.02 eV. DD-RSH-CAM's share of exact exchange falls from 100% at short range to 25% at long range, which is the inverse of the crystal's electronic permittivity, and is half way between at 0.3 Å.", "At each structure's end our DFT code searched for a lower electronic state, with the net spin free. The atoms were held in that search, so it can miss a state that is lower only once they have moved. For the states that count it found none more than 0.03 eV lower.", "With r²SCAN, VASP also relaxed the states that are stable or nearly so in a larger supercell, of 168 atoms whose images lie 13.4 Å apart, and corrected them likewise. That changed their energies by +0.05 eV at +3, +0.02 eV at +2, −0.01 eV at +1, +0.02 eV at 0, +0.08 eV at −1, +0.09 eV at −2 and +0.12 eV at −3. DD-RSH-CAM wasn't run in that cell, and its energies at those charges are given the same changes. Any other charge takes the change of the nearest one that was repeated.", "As the Fermi level rises through the gap, the defect's charge goes from +3 to +2, then +1, then 0, then −1, then −3, then −5. (+3/+2) lies 1.43 eV above the valence-band top and 5.83 eV below the conduction-band bottom. (+2/+1) lies 2.49 eV above the valence-band top and 4.77 eV below the conduction-band bottom. (+1/0) lies 3.14 eV above the valence-band top and 4.12 eV below the conduction-band bottom. (0/−1) lies 4.09 eV above the valence-band top and 3.17 eV below the conduction-band bottom. (−1/−3) lies 5.59 eV above the valence-band top and 1.67 eV below the conduction-band bottom. It takes more than one electron at once (negative U), and there the charge −2 lies 0.12 eV higher. (−3/−5) lies 7.13 eV above the valence-band top and 0.13 eV below the conduction-band bottom. It takes more than one electron at once (negative U), and there the charge −4 lies 0.29 eV higher.", "Counting from the valence-band top, the study from r²SCAN's energies, in HSE06's gap of 6.1 eV, has (+3/+2) at 0.67 eV; (+2/+1) at 2.00 eV; (+1/0) at 2.54 eV; (0/−1) at 3.52 eV; (−1/−3) at 4.93 eV. That puts (+3/+2) 5.46 eV, (+2/+1) 4.14 eV, (+1/0) 3.59 eV, (0/−1) 2.61 eV and (−1/−3) 1.20 eV below HSE06's conduction-band bottom.", "At a charge of −3, it has 3 Si at 2.17 to 2.45 Å and 2 N at 2.64 Å, and one N atom has moved 0.7 Å away from it. At a charge of −1, it has 1 N at 1.88 Å. At a charge of −5, it has 3 Si at 2.19 to 2.44 Å, and one Si atom has moved 0.8 Å off its site. At a charge of 0, with one unpaired electron and 59% of the atoms' spin on one P, it has 1 N at 1.84 Å. At a charge of +1, it has 2 N at 1.84 to 2.05 Å.", "The defect's own relaxation in DD-RSH-CAM gained 0.09 eV at +3, 0.04 eV at +2, 0.03 eV at +1, 0.02 eV at 0, 0.02 eV at −1, 0.02 eV at −2, 0.02 eV at −3, 0.02 eV at −4 and 0.11 eV at −5.", "At a charge of −1 the defect can capture a hole from the valence-band top, which frees 4.09 eV. The atoms then move, by 2.3 amu^½ Å in mass-weighted distance, and give 1.21 eV to phonons, so the emission peaks at 2.87 eV. Of that relaxation, 0.23 eV is the correction for the cell's size, mostly for the ions' polarisation beyond it. The motion and its forces are only those within the cell. By the forces that set off that motion, the phonons' mean energy is 68 meV, and so the Huang–Rhys factor is 18. That makes the band 0.68 eV wide at half its height in the cold, and 0.73 eV at 300 K. The two states' parabolas cross 1.7 eV up, which is the classical barrier to capture without light. Any error in DD-RSH-CAM's gap passes into these energies. Stiff modes rule the phonons' mean energy, so the Huang–Rhys factor is a lower bound. This hybrid's light, as it's calculated here, wasn't checked against measurement.", "That near the conduction-band bottom, and at so high a charge, (−3/−5) may not lie in the gap at all, given the error of the correction for the cell's size. At a charge of −5 the correction for the cell's size is 5.1 eV. It takes the charge as a point, and hasn't been tested here at so high a charge, so what rests on that state is less sure than usual. The search stops at a charge of +3, though the defect may have more electrons to lose. So a level may be missing where the Fermi level is low.", "In the study in r²SCAN, the last electron at a charge of −5 is bound hardly more deeply, if at all, than one that traps itself in the perfect crystal, which gains 0.35 eV with its self-interaction avoided. So it may belong or pass to the host, and that charge may not be stable."]}, "run_times": ["HSE06 single point, with a search for lower states, in our DFT code, 2 runs (84 to 85 atoms): 182 to 1,020 s each on 8 vCPUs (AMD EPYC, Intel Xeon).", "HSE06 relaxation, with a search for lower states, in our DFT code, 11 runs (84 to 85 atoms): 106 to 1,204 s each on 8 vCPUs (AMD EPYC, Intel Xeon).", "HSE06 band edges of the host in our DFT code (28 atoms): 16 s on 16 vCPUs (AMD EPYC).", "HSE06 relaxation of the host's own cell in our DFT code (28 atoms): 45 s on 8 vCPUs (AMD EPYC).", "HSE06 band edges of the host in our DFT code (28 atoms): 135 s on 8 vCPUs (Intel Xeon).", "DD-RSH-CAM single point, with a search for lower states, in our DFT code, 2 runs (84 to 85 atoms): 237 to 2,754 s each on 8 vCPUs (AMD EPYC, Intel Xeon).", "DD-RSH-CAM relaxation, with a search for lower states, in our DFT code, 11 runs (84 to 85 atoms): 117 to 1,190 s each on 8 vCPUs (AMD EPYC, Intel Xeon).", "DD-RSH-CAM band edges of the host in our DFT code (28 atoms): 34 s on 16 vCPUs (AMD EPYC).", "DD-RSH-CAM relaxation of the host's own cell in our DFT code (28 atoms): 90 s on 8 vCPUs (AMD EPYC).", "DD-RSH-CAM band edges of the host in our DFT code (28 atoms): 92 s on 8 vCPUs (AMD EPYC).", "HSE06 single point of a reference in our DFT code (4 atoms): 54 s on 8 vCPUs (Intel Xeon).", "r²SCAN single point, with a search for lower states, in our DFT code, 7 runs (84 to 85 atoms): 33 to 141 s each on 8 vCPUs (AMD EPYC, Intel Xeon).", "r²SCAN single point of a reference in our DFT code (4 atoms): 4 s on 8 vCPUs (AMD EPYC).", "G₀W₀ of the host in our DFT code (28 atoms): 11 s on 16 vCPUs (AMD EPYC).", "G₀W₀ of a doped supercell in our DFT code, 4 runs (85 atoms): 54 to 166 s each on 16 vCPUs (Intel Xeon)."]}